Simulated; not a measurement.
{"formula": "AlPaVO6", "space_group": "P312", "property": "magnetic ground state among collinear orders", "method": {"name": "r²SCAN", "program": "dft", "known_error": "On insulators without a U in our tests, it told rightly whether a magnet has a net moment or is an antiferromagnet in 124 of 135, missed measured ordered moments by 0.4 μB on average, and gave an order to 9 of 22 that really have none. Its competing phases and elements may have used any of our builds. Put on one zero, their energies agreed within 0.13 meV per atom in nine of ten, but about one magnetic run in fifty ended in another state."}, "notes": ["The moments are spins alone, and a site's is that within a sphere whose radius is about 0.4 of its atom's shortest bond.", "The values with spin–orbit coupling rest on a further run, with no atom moved and the spins started along c. All the others leave it out.", "Few compounds of Pa have been made, so a missing competing phase is likelier than usual."], "caution": "Some of these results are doubtful; see the notes after them.", "values": {"magnetic_order": "ferromagnetic", "kind_of_order_is_decided_in_this_method": false, "net_moment_μB_per_formula_unit": 1.0, "magnetisation_T": 0.12, "site_moments_μB": {"Pa": 0.03, "V": 0.76, "O": 0.01}, "with_spin_orbit": {"sizes_of_spin_moments_μB": {"V": 0.76}, "net_spin_moment_μB_per_formula_unit": 1.0}, "without_it_on_the_same_k_points": {"sizes_of_spin_moments_μB": {"V": 0.76}, "net_spin_moment_μB_per_formula_unit": 1.0}, "list_of_orders_from_another_structure_or_filling": [{"order": "spins opposed in half of the V–V pairs at 4.76 Å and 2/3 at 4.94 Å", "energy_meV_per_magnetic_atom": -111}, {"order": "spins opposed in none of the V–V pairs at 4.76 Å and 2/3 at 4.94 Å", "energy_meV_per_magnetic_atom": -103}, {"order": "spins opposed in all of the V–V pairs at 4.76 Å and 2/3 at 4.94 Å", "energy_meV_per_magnetic_atom": -102}, {"order": "parallel spins", "energy_meV_per_magnetic_atom": 0}]}, "structure": {"cell": {"a": 4.945, "c": 4.759}, "sites": [["Al", "1a", 0, 0, 0], ["Pa", "1d", "1/3", "2/3", 0.5], ["V", "1e", "2/3", "1/3", 0], ["O", "6l", 0.3289, 0.0207, 0.2215]], "relaxed_in": "r²SCAN", "starting_structure": "a calculated one from the Alexandria database"}, "ground_state": {"method": "r²SCAN", "program": "dft", "energy_above_hull_meV_per_atom": 26}, "notes_on_the_results": {"notes": ["Opposed spins lay about as low or lower in the rougher runs, and that order may not have been relaxed in the structure by which parallel spins then gained, so the kind of order isn't decided.", "By their coarse meshes of k-points, the list's energies can be several meV off.", "This is the lowest state found from ten collinear starts. The list's distances and energies, per V, are from rougher runs with fewer k-points, on the structure to which parallel spins first relaxed. With the two compared states relaxed and with the full k-points, the best other state lies 1.3 meV per V higher. The list leaves out further states, from +19.7 up. In the list, the state at 0 is a metal.", "Parallel spins gain 178 meV per V on leaving the crystal's symmetry, under which the electrons share a degenerate level's orbitals equally. That comes from filling some of those orbitals rather than others, together with the distortion, and mostly from the filling if the atoms hardly move.", "A distortion to a lower symmetry strains the crystal by up to 0.7% and shifts atoms by up to 0.08 Å, which is averaged out in the structure that is given. Before that averaging, half of V has 6 O at 1.85 to 2.01 Å and half has 6 O at 1.86 to 2.02 Å.", "The list is from before parallel spins gained 178 meV per V, so its differences hold much of that gain, and aren't couplings of the spins.", "Without a U, the gap in r²SCAN of a compound with moments on an open d shell can be several times too narrow."]}}